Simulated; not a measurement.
{"formula": "Rb2PbCe2S6", "space_group": "C2/m", "property": "electric field gradients and quadrupole couplings", "method": {"name": "r²SCAN+rVV10", "program": "dft", "known_error": "In our tests on 74 crystals, 83 quadrupole couplings of various elements lay typically 10% from the measured ones, and within 25% four times in five, though small ones can be far off."}, "notes": ["The gradients are for atoms at rest. Vzz is the tensor's principal value of largest size. A coupling is the size of eQVzz/h, for the isotope's tabulated quadrupole moment Q (Stone, IAEA, INDC(NDS)-0833, 2021). A site's number counts its element's sites in the structure's order.", "Spin–orbit coupling is left out, which can move the gradients at and beside Pb and Ce. In our tests it moved some heavy elements' by next to nothing, and Bi's in Bi₂Se₃ by over half.", "We haven't compared a gradient at Pb with measurement, so the known error doesn't cover it.", "The remaining notes are on the crystal's structure and ground state.", "r²SCAN leaves the 4f electron of trivalent Ce at the Fermi level, which can make an insulator a metal. A partly filled 4f shell has several states in r²SCAN, and a calculation can end in one that is up to 0.1 eV per atom above the lowest."], "caution": "Some of these results are doubtful; see the notes after them.", "values": {"sites": {"Rb": {"Vzz_1e21_V_per_m2": -4.46, "asymmetry": 0.47, "Vzz_axis": "at 42° to its shortest bond (to S)", "isotope": "87Rb", "quadrupole_coupling_size_MHz": 14.4, "highest_NQR_line_MHz": 7.46}, "Pb": {"Vzz_1e21_V_per_m2": -5.12, "asymmetry": 0.88}, "Ce": {"Vzz_1e21_V_per_m2": 6.04, "asymmetry": 0.14}, "S1": {"Vzz_1e21_V_per_m2": 3.09, "asymmetry": 0.12, "isotope": "33S", "quadrupole_coupling_size_MHz": 5.18, "highest_NQR_line_MHz": 2.59}, "S2": {"Vzz_1e21_V_per_m2": 3.05, "asymmetry": 0.09, "isotope": "33S", "quadrupole_coupling_size_MHz": 5.12, "highest_NQR_line_MHz": 2.57}}}, "structure": {"cell": {"a": 7.142, "b": 12.464, "c": 7.954, "beta": 106.05}, "sites": [["Rb", "4g", 0, 0.1581, 0], ["Pb", "2c", 0, 0, 0.5], ["Ce", "4h", 0, 0.3345, 0.5], ["S", "4i", 0.2972, 0, 0.3059], ["S", "8j", 0.2361, 0.1801, 0.6918]], "relaxed_in": "r²SCAN+rVV10", "starting_structure": "a calculated one from the Alexandria database"}, "ground_state": {"method": "r²SCAN+rVV10", "program": "dft", "energy_above_hull_meV_per_atom": 41, "magnetic_order": "none"}, "notes_on_the_results": {"notes": ["Where the asymmetry is near 1, Vzz's sign and axis say little.", "The remaining notes are on the crystal's structure and ground state.", "Spin–orbit coupling narrows the gap in r²SCAN+rVV10 little, if at all. In our tests on such compounds of Pb, Bi or Po, that gap was typically 20 to 30% narrower than HSE06's, which may itself be too wide.", "Its Ce comes out tetravalent, with no moment, which is doubtful in a compound without N, O, F or Cl: in our tests Ce was trivalent in all 30 such compounds that had a gap and a measured structure, though most of their formulas ask for that. So the real crystal, if it exists, may have moments on Ce, and then a narrower gap or none, whatever the method's usual error."]}, "run_times": {"this_property": ["r²SCAN+rVV10 single point with electric field gradients (11 atoms, 108 k-points): 29 s on 16 vCPUs (Intel Xeon)."]}}